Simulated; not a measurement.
{"formula": "C24H20Cd2Cl2N12O2", "space_group": "P-1", "property": "electric field gradients and quadrupole couplings", "method": {"name": "r²SCAN+rVV10", "program": "dft", "known_error": "In our tests on 74 crystals, 83 quadrupole couplings of various elements lay typically 10% from the measured ones, and within 25% four times in five, though small ones can be far off."}, "notes": ["The gradients are for atoms at rest. Vzz is the tensor's principal value of largest size. A coupling is the size of eQVzz/h, for the isotope's tabulated quadrupole moment Q (Stone, IAEA, INDC(NDS)-0833, 2021). A site's number counts its element's sites in the structure's order.", "Our tests had no ²H, and no ¹⁴N in a molecule. Where water or a CH₃, NH₃ or NH₄ group turns, a measured coupling is an average, and can be far smaller.", "The remaining notes are on the crystal's structure and ground state.", "r²SCAN makes azides too stable beside N₂. So an azide can seem stable though the real one would release energy by giving off N₂.", "The gap in r²SCAN+rVV10 is typically 20 to 30% too narrow, by our tests."], "caution": "Some of these results are doubtful; see the notes after them.", "structure": {"cell": {"a": 8.374, "b": 8.819, "c": 9.984, "alpha": 72.62, "beta": 87.12, "gamma": 82.94}, "sites": [["Cd", "2i", 0.1393, 0.3292, 0.0917], ["C", "2i", 0.0555, 0.9685, 0.8786], ["C", "2i", 0.1062, 0.731, 0.6359], ["C", "2i", 0.1021, 0.926, 0.7481], ["C", "2i", 0.1415, 0.0538, 0.9439], ["C", "2i", 0.1794, 0.0248, 0.6348], ["C", "2i", 0.1929, 0.8181, 0.5228], ["C", "2i", 0.2264, 0.9688, 0.521], ["C", "2i", 0.296, 0.1194, 0.8951], ["C", "2i", 0.4208, 0.0384, 0.8376], ["C", "2i", 0.4277, 0.7407, 0.1886], ["C", "2i", 0.4389, 0.8905, 0.2036], ["C", "2i", 0.4447, 0.3291, 0.8748], ["O", "2i", 0.3423, 0.4299, 0.5203], ["N", "2i", 0.0412, 0.6758, 0.2884], ["N", "2i", 0.0499, 0.6286, 0.1918], ["N", "2i", 0.0588, 0.5845, 0.0891], ["N", "2i", 0.061, 0.7839, 0.7455], ["N", "2i", 0.0817, 0.0824, 0.0614], ["N", "2i", 0.3109, 0.2597, 0.9177], ["H", "2i", 0.0725, 0.6155, 0.6378], ["H", "2i", 0.2008, 0.1436, 0.6342], ["H", "2i", 0.2273, 0.7669, 0.4384], ["H", "2i", 0.2877, 0.0451, 0.4328], ["H", "2i", 0.3337, 0.3954, 0.4374], ["H", "2i", 0.3225, 0.6788, 0.2238], ["H", "2i", 0.3391, 0.9539, 0.2453], ["H", "2i", 0.4117, 0.9211, 0.8272], ["H", "2i", 0.4533, 0.3967, 0.5466], ["H", "2i", 0.4504, 0.4442, 0.8919], ["Cl", "2i", 0.3752, 0.2988, 0.2481]], "relaxed_in": "r²SCAN+rVV10", "starting_structure": "a measured one from the Crystallography Open Database"}, "values": {"sites": {"Cd": {"Vzz_1e21_V_per_m2": 5.34, "asymmetry": 0.52}, "C1": {"Vzz_1e21_V_per_m2": 2.4, "asymmetry": 0.66}, "C2": {"Vzz_1e21_V_per_m2": 3.2, "asymmetry": 0.8}, "C3": {"Vzz_1e21_V_per_m2": 1.89, "asymmetry": 0.99}, "C4": {"Vzz_1e21_V_per_m2": 2.37, "asymmetry": 0.66}, "C5": {"Vzz_1e21_V_per_m2": 3.28, "asymmetry": 0.23}, "C6": {"Vzz_1e21_V_per_m2": 3.51, "asymmetry": 0.06}, "C7": {"Vzz_1e21_V_per_m2": 4.0, "asymmetry": 0.07}, "C8": {"Vzz_1e21_V_per_m2": 2.08, "asymmetry": 0.88}, "C9": {"Vzz_1e21_V_per_m2": 3.16, "asymmetry": 0.21}, "C10": {"Vzz_1e21_V_per_m2": 3.38, "asymmetry": 0.06}, "C11": {"Vzz_1e21_V_per_m2": 3.83, "asymmetry": 0.05}, "C12": {"Vzz_1e21_V_per_m2": 3.31, "asymmetry": 0.77}, "O": {"Vzz_1e21_V_per_m2": -15.1, "asymmetry": 0.82, "isotope": "17O", "quadrupole_coupling_size_MHz": 9.35, "highest_NQR_line_MHz": 2.55}, "N1": {"Vzz_1e21_V_per_m2": -2.03, "asymmetry": 0.29, "isotope": "14N", "quadrupole_coupling_size_MHz": 1.0, "highest_NQR_line_MHz": 0.823}, "N2": {"Vzz_1e21_V_per_m2": -1.0, "asymmetry": 0.24, "isotope": "14N", "quadrupole_coupling_size_MHz": 0.492, "highest_NQR_line_MHz": 0.399}, "N3": {"Vzz_1e21_V_per_m2": 6.37, "asymmetry": 0.27, "isotope": "14N", "quadrupole_coupling_size_MHz": 3.15, "highest_NQR_line_MHz": 2.57}, "N4": {"Vzz_1e21_V_per_m2": -7.72, "asymmetry": 0.17, "isotope": "14N", "quadrupole_coupling_size_MHz": 3.81, "highest_NQR_line_MHz": 3.02}, "N5": {"Vzz_1e21_V_per_m2": -8.99, "asymmetry": 0.24, "isotope": "14N", "quadrupole_coupling_size_MHz": 4.44, "highest_NQR_line_MHz": 3.6}, "N6": {"Vzz_1e21_V_per_m2": -7.73, "asymmetry": 0.17, "isotope": "14N", "quadrupole_coupling_size_MHz": 3.82, "highest_NQR_line_MHz": 3.03}, "H1": {"Vzz_1e21_V_per_m2": 2.77, "asymmetry": 0.08, "isotope": "2H", "quadrupole_coupling_size_MHz": 0.191, "highest_NQR_line_MHz": 0.147}, "H2": {"Vzz_1e21_V_per_m2": 2.76, "asymmetry": 0.06, "isotope": "2H", "quadrupole_coupling_size_MHz": 0.191, "highest_NQR_line_MHz": 0.146}, "H3": {"Vzz_1e21_V_per_m2": 2.87, "asymmetry": 0.06, "isotope": "2H", "quadrupole_coupling_size_MHz": 0.199, "highest_NQR_line_MHz": 0.152}, "H4": {"Vzz_1e21_V_per_m2": 2.71, "asymmetry": 0.05, "isotope": "2H", "quadrupole_coupling_size_MHz": 0.187, "highest_NQR_line_MHz": 0.143}, "H5": {"Vzz_1e21_V_per_m2": 3.93, "asymmetry": 0.12, "isotope": "2H", "quadrupole_coupling_size_MHz": 0.272, "highest_NQR_line_MHz": 0.212}, "H6": {"Vzz_1e21_V_per_m2": 2.85, "asymmetry": 0.04, "isotope": "2H", "quadrupole_coupling_size_MHz": 0.197, "highest_NQR_line_MHz": 0.15}, "H7": {"Vzz_1e21_V_per_m2": 2.86, "asymmetry": 0.03, "isotope": "2H", "quadrupole_coupling_size_MHz": 0.198, "highest_NQR_line_MHz": 0.15}, "H8": {"Vzz_1e21_V_per_m2": 2.79, "asymmetry": 0.05, "isotope": "2H", "quadrupole_coupling_size_MHz": 0.193, "highest_NQR_line_MHz": 0.147}, "H9": {"Vzz_1e21_V_per_m2": 4.34, "asymmetry": 0.11, "isotope": "2H", "quadrupole_coupling_size_MHz": 0.3, "highest_NQR_line_MHz": 0.233}, "H10": {"Vzz_1e21_V_per_m2": 2.75, "asymmetry": 0.07, "isotope": "2H", "quadrupole_coupling_size_MHz": 0.19, "highest_NQR_line_MHz": 0.146}, "Cl": {"Vzz_1e21_V_per_m2": 8.29, "asymmetry": 0.18, "Vzz_axis": "towards a neighbouring Cd", "isotope": "35Cl", "quadrupole_coupling_size_MHz": 16.4, "highest_NQR_line_MHz": 8.23}}}, "ground_state": {"method": "r²SCAN+rVV10", "program": "dft", "energy_above_hull_meV_per_atom": 258, "magnetic_order": "none"}, "notes_on_the_results": {"notes": ["By Löwdin's projections, Cl's p orbital along the axis of Vzz holds 1.83 electrons, and the two across it 1.94 each on average. These counts move charge from anions to cations, so they compare only between sites with like neighbours, and to about 0.03 electron. In our tests an imbalance of under 0.2 electron followed the gradient poorly.", "Where the asymmetry is near 1, Vzz's sign and axis say little.", "The remaining notes are on the crystal's structure and ground state.", "Its volume ends 7% smaller than in the measured structure from which it began. The calculation leaves out thermal and zero-point expansion."]}, "run_times": {"this_property": ["r²SCAN+rVV10 single point with electric field gradients (62 atoms, 72 k-points): 37 s on 16 vCPUs (AMD EPYC).", "r²SCAN+rVV10 single point (62 atoms, 72 k-points): 61 s on 16 vCPUs (AMD EPYC).", "Together these used 26 vCPU-minutes."]}}